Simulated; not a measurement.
{"subject": "SnO₂ with Sb on 4.17% of the Sn sites (1.1×10²¹ cm⁻³)", "series": ["Dopants on 4.17% of the Sn sites of SnO₂ (1.1×10²¹ cm⁻³)", "Sb on Sn in SnO₂"], "host": {"name": "SnO₂", "space_group": "P4_2/mnm", "conventional_vectors_ang": {"a": [4.759, 0.0, 0.0], "b": [0.0, 4.759, 0.0], "c": [0.0, 0.0, 3.201]}, "about": "Its lattice was relaxed beforehand in our DFT code, with r²SCAN.", "conduction_edge_at": "Γ", "valence_edge_at": "Γ"}, "cell": {"about": "One neutral dopant in a periodic cell with the undoped lattice, so the dopants form an ordered array, all of them substitutional, with no pairs, clusters or compensating defects. It doesn't show whether so much can be dissolved, or how much of it would be active in a real sample. In particular, one neutral dopant can't form a negative DX centre by taking another's electron.", "formula": "Sn23O48Sb", "nearest_dopants_apart_ang": 9.5, "vectors_ang": [[0.0, 9.519, 0.0], [-9.519, 0.0, 0.0], [4.759, 4.759, 9.603]]}, "structure": {"method": "r²SCAN in VASP 6.6.1 (our patched build), on a k-mesh of 3×3×3, through Γ, with our own optimiser. PBEsol first relaxed 6 starts with no symmetry in a cell of 72 atoms: the dopant on its site, with its neighbours moved out or in, with a bond broken in either of two ways, and shaken. r²SCAN then relaxed the lowest few there, each with the symmetry that it nearly had, and the best once more with no symmetry and a bond stretched. A form with less symmetry is taken only if it's lower by about 0.03 eV. In r²SCAN, a dopant whose valence differs from the replaced atom's began with a moment, and unless one is given lost it, or was lower without it. A hybrid's own relaxation, which wasn't run, might trap a carrier that this leaves free.", "site": "Sn site, beside 6 O", "point_group": "mmm", "keeps_the_site's_symmetry": true, "dopant's_move_ang": 0.0, "bonds_ang": ["O 2.005", "O 2.005", "O 2.010", "O 2.010", "O 2.010", "O 2.010"], "the_replaced_atom's_bonds_ang": ["O 2.058", "O 2.058", "O 2.067", "O 2.067", "O 2.067", "O 2.067"], "atoms_near_the_dopant_ang": ["Sb 0.000 0.000 0.000", "O 1.418 1.418 0.000", "O -1.418 -1.418 0.000", "O -0.908 0.908 1.547", "O -0.908 0.908 -1.547", "O 0.908 -0.908 1.547", "O 0.908 -0.908 -1.547", "Sn 0.000 0.000 -3.214", "Sn 0.000 0.000 3.214", "O -3.302 1.453 0.000", "O -1.453 3.302 0.000", "O 1.453 -3.302 0.000", "O 3.302 -1.453 0.000", "Sn 2.383 2.383 1.609", "Sn 2.383 2.383 -1.609", "Sn -2.383 -2.383 1.609", "Sn -2.383 -2.383 -1.609", "Sn -2.391 2.391 1.596", "Sn -2.391 2.391 -1.596", "Sn 2.391 -2.391 1.596", "Sn 2.391 -2.391 -1.596", "O 1.448 1.448 -3.194", "O -1.448 -1.448 3.194", "O -1.448 -1.448 -3.194", "O 1.448 1.448 3.194"]}, "lattice_strain": {"method": "r²SCAN in VASP 6.6.1 (our patched build): the doped cell's stress, less the undoped cell's and corrected for the plane waves' cutoff and the forces left on its atoms, over the host's stiffness. This is the strain that would free the cell, to first order, averaged over the dopant's orientations. It includes the free carriers' own effect. The bands below are at the undoped lattice, and the gap's further change is the undoped host's under this strain, in r²SCAN.", "known_error": "Against measured lattices, for 17 dopants in Si, Ge, diamond, GaAs, GaSb and two oxides, the median error in the strain over the dopants' density was 0.25 Å³, or 9%, with every sign right, which passed our check. In those oxides, Nb's in SrTiO₃ was 1% too large, and Sn's in In₂O₃ 37% too small. It has no layered host.", "mean_linear_strain_percent": 0.184, "by_axis_percent": {"across c": 0.161, "along c": 0.229}, "linear_strain_over_the_dopants'_density_ang3": 1.6, "gap's_further_change_eV": -0.066}, "bands": {"method": "Each method is a self-consistent run in VASP 6.6.1 (our patched build) on the structure above, with a Gaussian smearing of 0.08 eV and no spin–orbit coupling. Our own script unfolds its orbitals by projecting them on the host's Bloch states. A doped cell's band edge is where most of the weight of the host's edge state has gone, so the dopant's own states may lie in the gap beyond it. Where the dopant splits degenerate states, an edge or valley is the mean of those that fold onto one k-point of the cell. Changes are from the same cell with no dopant, and an edge's own shift is against the mean potential at the cores of the host's atoms beyond the dopant's neighbours. A share on an atom is that of the weight within all the atoms' spheres. Carriers count as free where over half of their orbital (or 35%, if that gives a whole number of them) lies on the host's few states nearest the edge, or nearly all on its nearest dozen, and the edge itself holds some. Two filled orbitals that share one such state evenly count as one. The plane waves reach 430 eV, with the PAW files O_GW, Sb_GW and Sn_d. The undoped host's Fermi surface for that many carriers comes from fine k-meshes of its primitive cell, in the same method, at 0 K, and gives the rigid bands' values. The unfolded band's shift and slope at one pair of k-points then give the values with the dopant, and those with the same carriers in a uniform background in its place. Those points lie away from the array's Bragg planes, on HSE06's surface for the nearest of 0.5, 1, 2 or 3 carriers in the cell. An ordered array also slows an orbital just by mixing in the host's states that it folds nearby, as a random alloy wouldn't. So the slope is divided by that which the same mixture of up to 14 of the nearest would have in the rigid bands. The Fermi level and the edges keep the array's repulsion between those states, except among nearly level ones, whose mean is taken. The optical mass is ne²/ε₀ωp², with ωp unscreened, so a measured plasma edge lies lower by about √ε∞. It has no enhancement by phonons. None of these functionals has the carriers' dynamical screening, which narrows a real doped crystal's gap, and only the hybrid has part of their exchange. The absorption edge is the lowest vertical transition that the carriers don't block, whether or not it's allowed, with no excitons or band tails. The band that holds no carriers is taken to shift as its edge does. The array folds host states near the conduction edge onto each other, and the dopant's self-consistent potential mixes them. The scattering potential is the root-mean-square matrix element between those that first become nearly level, about 1.50 eV from the edge and 0.65 Å⁻¹ apart, times the cell's volume. Where a second band is nearly level at the same wavevector, the mean includes the element with it too, which may be zero by symmetry. In the Born approximation the rate of scattering between them goes as its square. It isn't a mobility, and says nothing of scattering between other states. It's left out where the dopant mixes them strongly with further levels.", "known_error": "The masses missed our check against measured plasma energies: for 10 pairs of host and dopant, HSE06's median error was 32%, and the meta-GGAs' 19 to 34%. In HSE06, Mo in In₂O₃ got no mass, and counts as a miss. P in Ge was within 1%, Sn in In₂O₃ about 10% too light, C in GaAs 45% too heavy, and Nb in SrTiO₃ 65% too light. Two labs' masses for Al in ZnO themselves differ by a factor of 1.8. The rise of the absorption edge, or of the Fermi level over the valence edge, missed our check: for 10 donors in oxides and GaN, HSE06's was always above the measured one, by a median of 0.24 eV, or 82%, and the meta-GGAs' by 0.23 to 0.29 eV. It had the right order in 39 of the 41 pairs of one lab's samples that differ by over 0.05 eV. The gap's narrowing by carriers missed our check: for Si in β-Ga₂O₃ and Zn in GaAs, HSE06 gave only about 12% of that inferred from measurements, and the meta-GGAs about 5%. In our tests on F in ZnO and Al in Si, a cutoff of 620 eV with finer grids moved the meta-GGAs' change of gap, Fermi level and mass by at most 1%. For Al in 54 atoms of Si, a finer k-mesh moved HSE06's by 3%, 1% and under 1%. The array's shape matters. For 147 dopants in two shapes of cell, scaled to one concentration, r²SCAN's change of gap differed by a median of 0.012 eV (28% of it), and for one in ten by over 0.04 eV, or more than its own size. Between two shapes of cell, for 120 donors and acceptors in r²SCAN, the dopant's effect on the Fermi level differed by a median of 0.006 eV (2% of its depth), and for one in ten by over 0.04 eV (9%). Its effect on the mass differed by under 4% of the mass for nine in ten.", "HSE06, a screened hybrid": {"k_mesh": "2×2×2, shifted off Γ", "spin": "It was run without spin.", "outcome": "Each dopant gives 1 free electron to the host's conduction band, or 1.1×10²¹ cm⁻³.", "undoped_gap_eV": 2.828, "gap_change_eV": -0.239, "conduction_edge": {"shift_eV": -0.286, "weight_kept_percent": 98, "on_the_dopant_percent": 5.1}, "valence_edge": {"shift_eV": -0.047, "weight_kept_percent": 99, "on_the_dopant_percent": 0.0}, "free_electrons": {"with_the_dopant": {"fermi_level_above_the_conduction_edge_eV": 1.35, "fermi_level_above_the_valence_edge_eV": 3.939, "absorption_edge's_rise_eV": 1.301, "optical_mass_in_electron_masses": 0.373, "unscreened_plasma_energy_eV": 2.06}, "undoped_in_a_uniform_background": {"gap_change_eV": -0.113, "fermi_level_above_the_conduction_edge_eV": 1.356, "absorption_edge's_rise_eV": 1.434, "optical_mass_in_electron_masses": 0.377, "unscreened_plasma_energy_eV": 2.05}, "undoped_with_rigid_bands": {"fermi_level_above_the_conduction_edge_eV": 1.317, "absorption_edge's_rise_eV": 1.507, "optical_mass_in_electron_masses": 0.386, "optical_mass_by_axis": {"across c": 0.416, "along c": 0.338}, "unscreened_plasma_energy_eV": 2.03, "states_at_the_fermi_level_per_eV_cm3": 1.7e+21}}, "band_at_the_fermi_surface": {"slope_over_the_undoped_band's": 1.03, "with_only_the_seven_nearest_put_down_to_the_array": 1.03, "with_the_array's_own_slowing": 0.99, "weight_kept_percent": 94, "on_the_dopant_percent": 7.1, "mostly_in_its_shell": "s", "on_the_replaced_atom_when_undoped_percent": 2.3}, "scattering_potential_for_electrons_eV_ang3": 100.0, "notes": ["The dopant's effect on the Fermi level's depth is uncertain, as another method's note shows."]}, "r²SCAN, a meta-GGA": {"k_mesh": "4×4×4, shifted off Γ", "spin": "It was run without spin.", "outcome": "Each dopant gives 1 free electron to the host's conduction band, or 1.1×10²¹ cm⁻³.", "undoped_gap_eV": 1.787, "gap_change_eV": -0.132, "conduction_edge": {"shift_eV": -0.177, "weight_kept_percent": 98, "on_the_dopant_percent": 5.2}, "valence_edge": {"shift_eV": -0.046, "weight_kept_percent": 99, "on_the_dopant_percent": 0.0}, "free_electrons": {"with_the_dopant": {"fermi_level_above_the_conduction_edge_eV": 1.289, "fermi_level_above_the_valence_edge_eV": 2.945, "absorption_edge's_rise_eV": 1.349, "optical_mass_in_electron_masses": 0.402, "unscreened_plasma_energy_eV": 1.99}, "undoped_in_a_uniform_background": {"gap_change_eV": -0.007, "fermi_level_above_the_conduction_edge_eV": 1.297, "absorption_edge's_rise_eV": 1.481, "optical_mass_in_electron_masses": 0.404, "unscreened_plasma_energy_eV": 1.98}, "undoped_with_rigid_bands": {"fermi_level_above_the_conduction_edge_eV": 1.293, "absorption_edge's_rise_eV": 1.484, "optical_mass_in_electron_masses": 0.405, "optical_mass_by_axis": {"across c": 0.435, "along c": 0.356}, "unscreened_plasma_energy_eV": 1.98, "states_at_the_fermi_level_per_eV_cm3": 1.8e+21}, "rigid_bands'_change_with_spin_orbit_coupling": {"fermi_level's_depth_eV": -0.001, "optical_mass_percent": 0}}, "band_at_the_fermi_surface": {"slope_over_the_undoped_band's": 1.01, "with_only_the_seven_nearest_put_down_to_the_array": 1.0, "with_the_array's_own_slowing": 0.96, "weight_kept_percent": 93, "on_the_dopant_percent": 7.2, "mostly_in_its_shell": "s", "on_the_replaced_atom_when_undoped_percent": 2.2}, "scattering_potential_for_electrons_eV_ang3": 92.0, "notes": ["The dopant's effect on the Fermi level's depth is uncertain, as another method's note shows."]}, "TASK, a meta-GGA made for band gaps": {"k_mesh": "4×4×4, shifted off Γ", "spin": "It was run without spin.", "outcome": "Each dopant gives 1 free electron to the host's conduction band, or 1.1×10²¹ cm⁻³.", "undoped_gap_eV": 2.653, "gap_change_eV": -0.17, "conduction_edge": {"shift_eV": -0.216, "weight_kept_percent": 97, "on_the_dopant_percent": 6.2}, "valence_edge": {"shift_eV": -0.045, "weight_kept_percent": 99, "on_the_dopant_percent": 0.0}, "free_electrons": {"with_the_dopant": {"fermi_level_above_the_conduction_edge_eV": 1.194, "fermi_level_above_the_valence_edge_eV": 3.677, "absorption_edge's_rise_eV": 1.217, "optical_mass_in_electron_masses": 0.41, "unscreened_plasma_energy_eV": 1.97}, "undoped_in_a_uniform_background": {"gap_change_eV": -0.021, "fermi_level_above_the_conduction_edge_eV": 1.215, "absorption_edge's_rise_eV": 1.388, "optical_mass_in_electron_masses": 0.412, "unscreened_plasma_energy_eV": 1.96}, "undoped_with_rigid_bands": {"fermi_level_above_the_conduction_edge_eV": 1.21, "absorption_edge's_rise_eV": 1.403, "optical_mass_in_electron_masses": 0.413, "optical_mass_by_axis": {"across c": 0.442, "along c": 0.366}, "unscreened_plasma_energy_eV": 1.96, "states_at_the_fermi_level_per_eV_cm3": 1.8e+21}}, "band_at_the_fermi_surface": {"slope_over_the_undoped_band's": 1.01, "with_only_the_seven_nearest_put_down_to_the_array": 1.0, "with_the_array's_own_slowing": 0.93, "weight_kept_percent": 90, "on_the_dopant_percent": 9.7, "mostly_in_its_shell": "s", "on_the_replaced_atom_when_undoped_percent": 2.3}, "scattering_potential_for_electrons_eV_ang3": 120.0, "notes": ["The dopant's effect on the Fermi level's depth is uncertain. Against the uniform background it's -0.02 eV by the sampled k-points, but -0.06 eV by the two cells' own k-meshes, of a depth of 1.19 eV."]}, "LAK, a meta-GGA made for gaps and bonding": {"k_mesh": "4×4×4, shifted off Γ", "spin": "It was run without spin.", "outcome": "Each dopant gives 1 free electron to the host's conduction band, or 1.1×10²¹ cm⁻³.", "undoped_gap_eV": 2.197, "gap_change_eV": -0.135, "conduction_edge": {"shift_eV": -0.181, "weight_kept_percent": 98, "on_the_dopant_percent": 5.5}, "valence_edge": {"shift_eV": -0.046, "weight_kept_percent": 99, "on_the_dopant_percent": 0.0}, "free_electrons": {"with_the_dopant": {"fermi_level_above_the_conduction_edge_eV": 1.241, "fermi_level_above_the_valence_edge_eV": 3.303, "absorption_edge's_rise_eV": 1.298, "optical_mass_in_electron_masses": 0.404, "unscreened_plasma_energy_eV": 1.98}, "undoped_in_a_uniform_background": {"gap_change_eV": -0.002, "fermi_level_above_the_conduction_edge_eV": 1.253, "absorption_edge's_rise_eV": 1.443, "optical_mass_in_electron_masses": 0.407, "unscreened_plasma_energy_eV": 1.97}, "undoped_with_rigid_bands": {"fermi_level_above_the_conduction_edge_eV": 1.25, "absorption_edge's_rise_eV": 1.442, "optical_mass_in_electron_masses": 0.408, "optical_mass_by_axis": {"across c": 0.438, "along c": 0.358}, "unscreened_plasma_energy_eV": 1.97, "states_at_the_fermi_level_per_eV_cm3": 1.8e+21}}, "band_at_the_fermi_surface": {"slope_over_the_undoped_band's": 1.01, "with_only_the_seven_nearest_put_down_to_the_array": 1.0, "with_the_array's_own_slowing": 0.96, "weight_kept_percent": 93, "on_the_dopant_percent": 7.8, "mostly_in_its_shell": "s", "on_the_replaced_atom_when_undoped_percent": 2.3}, "scattering_potential_for_electrons_eV_ang3": 97.0, "notes": ["The dopant's effect on the Fermi level's depth is uncertain, as another method's note shows."]}, "agreement": "The methods agree on the number of free carriers. At the undoped lattice the gap narrows in HSE06, r²SCAN, TASK and LAK. Against the rigid bands', the optical mass changes by no more than 8% in HSE06, r²SCAN, TASK and LAK."}, "run_times": ["PBEsol relaxation of a doped cell in VASP, 6 runs (72 atoms): 253 to 942 s each on 8 vCPUs (AMD EPYC, Intel Xeon).", "r²SCAN relaxation of a doped cell in VASP, 3 runs (72 atoms): 895 to 2,703 s each on 32 vCPUs (AMD EPYC).", "r²SCAN bands of the doped cell in VASP (72 atoms): 1,179 s on 32 vCPUs (AMD EPYC).", "r²SCAN stress of the doped cell in VASP (72 atoms): 1,037 s on 32 vCPUs (AMD EPYC).", "r²SCAN stress of the undoped cell in VASP (72 atoms): 1,057 s on 32 vCPUs (AMD EPYC).", "r²SCAN bands of the undoped cell in VASP (72 atoms): 1,164 s on 32 vCPUs (AMD EPYC).", "r²SCAN bands of the undoped cell with carriers in a uniform background in VASP (72 atoms): 781 s on 32 vCPUs (AMD EPYC).", "TASK bands of the doped cell in VASP (72 atoms): 780 s on 32 vCPUs (Intel Xeon).", "TASK bands of the undoped cell in VASP (72 atoms): 666 s on 32 vCPUs (AMD EPYC).", "TASK bands of the undoped cell with carriers in a uniform background in VASP (72 atoms): 576 s on 32 vCPUs (AMD EPYC).", "LAK bands of the doped cell in VASP (72 atoms): 1,006 s on 32 vCPUs (AMD EPYC).", "LAK bands of the undoped cell in VASP (72 atoms): 1,071 s on 32 vCPUs (Intel Xeon).", "LAK bands of the undoped cell with carriers in a uniform background in VASP (72 atoms): 673 s on 32 vCPUs (AMD EPYC).", "HSE06 bands of the doped cell in VASP (72 atoms): 5,681 s on 32 vCPUs (Intel Xeon).", "HSE06 bands of the undoped cell in VASP (72 atoms): 6,934 s on 32 vCPUs (AMD EPYC).", "HSE06 bands of the undoped cell with carriers in a uniform background in VASP (72 atoms): 5,970 s on 32 vCPUs (AMD EPYC)."]}